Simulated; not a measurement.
{"formula": "V2RuGe", "space_group": "Ama2", "property": "Bader charges", "method": {"name": "r²SCAN, with Bader's analysis of the density", "program": "our DFT code", "known_error": "In our tests on over 100 crystals, our DFT code's and VASP's mean charges of an element differed by 0.01 e in the median, and by about 0.3 e at most, in perchlorates, where our DFT code's match a calculation with all the electrons."}, "notes": ["Sites are numbered by element in the order of the structure's list, and are given only where an element's atoms differ by 0.05 e or more.", "A Bader charge is not an oxidation state: in a salt it's usually smaller, and in an alloy it also counts how the atoms share the space.", "Our own script averages the atoms' charges, and gives any maximum of the density on a bond between two like atoms of a non-metal or metalloid to those atoms.", "Electrons between the atoms, as in an electride, count as an atom's unless the density has a maximum there."], "caution": "The crystal's structure or ground state is in some doubt; see the notes after the results.", "values": {"mean_charges_e": {"V": 0.81, "Ru": -0.89, "Ge": -0.73}, "charges_of_unlike_sites_e": {"V1": 0.73, "V2": 0.9}, "mean_basin_volumes_Å3": {"V": 10.3, "Ru": 16.9, "Ge": 15.5}}, "structure": {"cell": {"a": 4.673, "b": 6.759, "c": 6.72}, "sites": [["V", "4a", 0, 0, 0], ["V", "4b", 0.25, 0.1169, 0.3761], ["Ru", "4b", 0.25, 0.3686, 0.1237], ["Ge", "4b", 0.25, 0.251, 0.7464]], "relaxed_in": "r²SCAN", "starting_structure": "a calculated one, made by putting other elements into a structure from the Materials Project or the Crystallography Open Database and relaxing it with the learned potential PET-OMat"}, "ground_state": {"method": "r²SCAN", "program": "our DFT code", "energy_above_hull_meV_per_atom": 14, "magnetic_order": "antiferromagnetic", "kind_of_order_is_decided_in_this_method": false}, "notes_on_the_results": {"notes": ["The remaining notes are on the crystal's structure and ground state.", "The magnetic order is undecided, since the lowest states are too close to rank with confidence. DFT often gives a metal weak moments that the real one lacks, so this one's may not be real."]}, "run_times": {"this_property": ["Our DFT code, r²SCAN single point with Bader charges (8 atoms, 864 k-points, spin-polarised): 1.9 min on 16 vCPUs (AMD EPYC)."]}}